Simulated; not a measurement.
{"formula": "Ti2RuIn", "space_group": "P4/mmm", "property": "Bader charges", "method": {"name": "r²SCAN, with Bader's analysis of the density", "program": "our DFT code", "known_error": "In our tests on over 100 crystals, our DFT code's and VASP's mean charges of an element differed by 0.01 e in the median, and by about 0.3 e at most, in perchlorates, where our DFT code's match a calculation with all the electrons."}, "notes": ["A Bader charge is not an oxidation state: in a salt it's usually smaller, and in an alloy it also counts how the atoms share the space.", "Our own script averages the atoms' charges, and gives any maximum of the density on a bond between two like atoms of a non-metal or metalloid to those atoms.", "Electrons between the atoms, as in an electride, count as an atom's unless the density has a maximum there."], "structure": {"cell": {"a": 3.029, "c": 7.368}, "sites": [["Ti", "2g", 0, 0, 0.208], ["Ru", "1c", 0.5, 0.5, 0], ["In", "1d", 0.5, 0.5, 0.5]], "relaxed_in": "r²SCAN", "starting_structure": "a calculated one from the Alexandria database"}, "values": {"mean_charges_e": {"Ti": 1.21, "Ru": -1.63, "In": -0.78}, "mean_basin_volumes_Å3": {"Ti": 11.2, "Ru": 21.0, "In": 24.3}}, "ground_state": {"method": "r²SCAN", "program": "our DFT code", "energy_above_hull_meV_per_atom": 109, "magnetic_order": "none"}, "run_times": {"this_property": ["Our DFT code, r²SCAN single point with Bader charges (4 atoms, 3,072 k-points): 20 s on 4 vCPUs (Intel Xeon)."]}}